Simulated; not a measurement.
{"formula": "CePdSb2", "space_group": "P4/nmm", "property": "surface energy and work function", "of": {"face": "(1 0 0)", "termination": "CePdSb2, with CePdSb2 at 2.23 Å beneath it as cut"}, "method": {"name": "r²SCAN on a slab", "program": "dft", "known_error": "In our r²SCAN tests on four faces of Fe and Ni, work functions were 0.25 to 1.0 eV too low, and Fe's mean surface energy matched measurement; other magnets' are untested."}, "notes": ["The slab was started in the crystal's magnetic order, and no other was tried at the face.", "Its f electrons can settle in other orbitals than the crystal's, which isn't checked directly. In our tests that moved a metal's surface energy by about 0.1 J/m², and made an oxide's far too high.", "The surface stress is rough: in our test on one face of a metal, it went from 0.8 to 1.9 N/m with the mesh and the thickness.", "The moments are sizes, for each element's outermost atoms, however deep those lie. Each is within a sphere whose radius is about 0.4 of its atom's shortest bond, so a change in that bond at the face changes the value by that alone.", "The slab is bare and stoichiometric. A learned potential (PET-OMat) chose its cut and starting positions, from which r²SCAN relaxed it. A reconstruction may have been missed, and no other thickness was tried.", "The values leave out spin–orbit coupling.", "The remaining notes are on the crystal's structure and ground state.", "r²SCAN leaves the 4f electron of trivalent Ce at the Fermi level, which can make an insulator a metal. A partly filled 4f shell has several states in r²SCAN, and a calculation can end in one that is up to 0.1 eV per atom above the lowest.", "r²SCAN can give a metal moments that are too large, or that the real one lacks, and can choose the wrong order."], "caution": "Some of these results are doubtful; see the notes after them.", "structure": {"origin_choice": 2, "cell": {"a": 4.476, "c": 9.96}, "sites": [["Ce", "2c", 0.25, 0.25, 0.2474], ["Pd", "2a", 0.75, 0.25, 0], ["Sb", "2b", 0.75, 0.25, 0.5], ["Sb", "2c", 0.25, 0.25, 0.8483]], "relaxed_in": "r²SCAN", "starting_structure": "a calculated one from the Materials Project", "slab": {"atoms": 32, "thickness_A": 17.9, "surface_cell": {"a": 4.48, "b": 9.96, "gamma": 90.0}}}, "values": {"surface_energy_J_per_m2": 0.91, "work_function_eV": 3.94, "tensile_surface_stress_averaged_over_directions_N_per_m": 0.8, "outer_atoms_move_out_from_slab_middle_A": {"Pd": -0.29, "Ce": -0.13, "Sb": {"least": -0.09, "greatest": 0.32}}, "moment_within_spheres_of_topmost_atoms_μB": {"Ce": 1.04}, "their_moment_within_spheres_in_the_crystal_μB": {"Ce": 0.94}}, "ground_state": {"method": "r²SCAN", "program": "dft", "energy_above_hull_meV_per_atom": 0, "magnetic_order": "antiferromagnetic"}, "notes_on_the_results": {"notes": ["Those differ slightly, which adds to the error of any difference between the runs, and can by itself fail a check.", "The cut breaks 13.4 Ce–Sb (3.30 to 3.37 Å), 4.5 Ce–Pd (3.33 Å), 4.5 Pd–Pd (3.17 Å), 4.5 Pd–Sb (2.70 Å) and 4.5 Sb–Sb (3.17 Å) bonds per nm², for the two new faces together."]}, "run_times": {"this_property": ["The learned potential PET-OMat, first guess at the structure, which DFT may not use (16 atoms): 10 s on 4 vCPUs (AMD EPYC).", "The learned potential PET-OMat, screening and relaxations of candidate slabs, 3 runs (at most 96 atoms): from 26 s (1 face) to 2.9 min (12 faces) on 16 vCPUs, summing to 4.1 min.", "r²SCAN relaxation in a fixed cell (48 atoms, 20 k-points, spin-polarised, cell with vacuum, 7 steps): 4.2 min on 16 vCPUs (AMD EPYC).", "r²SCAN single point, 4 runs (spin-polarised): from 78 s (16 atoms, 637 k-points) to 5.0 min (48 atoms, 35 k-points, cell with vacuum) on 16 vCPUs, summing to 11 min.", "r²SCAN relaxation in a fixed cell, 2 runs (32 atoms, 45 k-points, spin-polarised, cell with vacuum): 56 min (5 steps) and 59 min (11 steps) on 16 vCPUs (AMD EPYC).", "r²SCAN relaxation in a fixed cell (32 atoms, 36 k-points, spin-polarised, cell with vacuum, 4 steps): 92 min on 32 vCPUs (AMD EPYC).", "r²SCAN single point, with its SCF unconverged, 2 runs (32 atoms, spin-polarised, cell with vacuum): 64 min (91 k-points) and 77 min (78 k-points) on 16 vCPUs (AMD EPYC).", "r²SCAN single point, 2 runs (32 atoms, spin-polarised, cell with vacuum): 84 min (78 k-points) and 2.2 h (91 k-points) on 32 vCPUs.", "r²SCAN single point (32 atoms, 91 k-points, spin-polarised, cell with vacuum): 90 min on 16 vCPUs (AMD EPYC).", "r²SCAN relaxation in a fixed cell, with its SCF unconverged (32 atoms, 36 k-points, spin-polarised, cell with vacuum): 31 min on 16 vCPUs (AMD EPYC).", "Together these used 271 vCPU-hours.", "These runs were for 4 cuts of its faces together."]}}